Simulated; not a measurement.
{"formula": "La2O2Se", "space_group": "P-3m1", "property": "infrared spectrum", "method": {"name": "r²SCAN, from the harmonic vibrations at Γ and the Born charges", "program": "dft", "known_error": "In our tests of r²SCAN on 200 measured infrared and Raman lines of 41 crystals, half of the frequencies were within 1.6% and nine in ten within 7%, soft ones worst, but no intensity was compared with a measurement."}, "notes": ["By symmetry, the optical modes are 2A1g + 2Eg, seen in Raman spectra alone; and 2A2u + 2Eu, seen in infrared spectra alone.", "The lines are at their harmonic, transverse frequencies. Stability away from Γ wasn't calculated. Intensities are areas, averaged over directions and for a mole of the formula as it's written. A relative one has the largest as 100, and is null where symmetry forbids the line. Brackets give the direction of the field that is absorbed. Only the main shares of the kinetic energy are given. A line with no motion named may still stretch bonds.", "The remaining notes are on the crystal's structure and ground state.", "The gap in r²SCAN is typically 20 to 30% too narrow, by our tests."], "structure": {"cell": {"a": 4.093, "c": 7.172}, "sites": [["La", "2d", "1/3", "2/3", 0.2885], ["O", "2d", "1/3", "2/3", 0.6236], ["Se", "1a", 0, 0, 0]], "relaxed_in": "r²SCAN", "starting_structure": "a measured one from the Crystallography Open Database"}, "values": {"infrared_active_lines": 4, "strongest_line_cm-1": 274, "its_intensity_km_per_mol": 2251, "total_intensity_km_per_mol": 4009, "highest_polar_longitudinal_frequency_cm-1": 524, "lines": [{"frequency_cm-1": 102, "symmetry": "Eg", "relative_intensity": null, "raman_active": true, "kinetic_energy": "La 99%"}, {"frequency_cm-1": 128, "symmetry": "Eu (⊥ c)", "relative_intensity": 11, "raman_active": false, "kinetic_energy": "Se 79%, La 20%"}, {"frequency_cm-1": 157, "symmetry": "A2u (∥ c)", "relative_intensity": 15, "raman_active": false, "kinetic_energy": "Se 75%, La 24%"}, {"frequency_cm-1": 196, "symmetry": "A1g", "relative_intensity": null, "raman_active": true, "kinetic_energy": "La 97%"}, {"frequency_cm-1": 274, "symmetry": "Eu (⊥ c)", "relative_intensity": 100, "raman_active": false, "kinetic_energy": "O 91%", "motion": "stretches La–O"}, {"frequency_cm-1": 332, "symmetry": "Eg", "relative_intensity": null, "raman_active": true, "kinetic_energy": "O 99%", "motion": "stretches La–O"}, {"frequency_cm-1": 382, "symmetry": "A1g", "relative_intensity": null, "raman_active": true, "kinetic_energy": "O 97%", "motion": "stretches La–O"}, {"frequency_cm-1": 390, "symmetry": "A2u (∥ c)", "relative_intensity": 51, "raman_active": false, "kinetic_energy": "O 91%", "motion": "stretches La–O"}]}, "ground_state": {"method": "r²SCAN", "program": "dft", "energy_above_hull_meV_per_atom": 0, "magnetic_order": "none"}, "notes_on_the_results": {"notes": ["The Born charges, as means over directions and each element's atoms, are 4.07 for La, −2.91 for O and −2.31 for Se."]}, "run_times": {"this_property": ["r²SCAN DFPT Γ-point phonons, permittivity and Born charges with their ground state (5 atoms, 196 k-points, 196-point k-mesh for the density and further k-points of its own for the field's response): 12 s on 16 vCPUs (AMD EPYC)."]}}